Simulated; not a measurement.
{"film": "amorphous In–Zn oxide (In:Zn = 2:1)", "defect": "one added H", "method": "Plane-wave PAW DFT in VASP 6.6.1, with the potentials In_d, Ga_d_GW, Zn, O and H, at 450 eV, in a periodic amorphous cell of about 72 metal atoms, made self-consistent at the one k-point (¼, ¼, ¼). Each run begins with a rough one in PBEsol, which in a charged cell gives a BRMIX warning, as it starts from neutral atoms. Every run is a single point at a structure that r²SCAN relaxed in our DFT code, in a cell that a learned potential had quenched. A defect's structure is a minimum from a search about one site. It needn't be the lowest there, nor its charge the stable one. The cell has one defect for about 100 O, and a uniform background cancels any charge. Its O are matched to the perfect film's by the least movement, which also names any vacant site, and a distance from the defect is from the nearest of that site and its H. r²SCAN and LAK are meta-GGAs, and HSE06 is a screened hybrid. A shift is a core electron's binding energy, as XPS sees it, less its element's mean in the perfect cell. An initial-state shift has no hole, and is that of the depth of r²SCAN's 1s level, for the metals too. A shift with the hole comes from the cost in total energy of taking an electron from one atom's O 1s, In 3d, Ga 2p or Zn 2p shell and out of the cell, while the valence electrons relax, without spin, and the atoms and the other core electrons are held. That cost less the 1s level's depth is set against its mean over eight O, or two atoms of that metal, drawn at random from the perfect cell, and the difference is added to the initial-state shift. A defect's cell is aligned with the perfect one on the levels of the half of the atoms that lie furthest from the defect. The atoms described are any hydroxyl's O, the nearest metal to any H on metal and, where electrons are trapped, the nearby metal or pair of metals whose spheres gain most s electrons in r²SCAN. Beside an H, those must also match the metals that hold the electrons in our DFT code. If that leaves no O or no metal, the most changed one is added, which is that within 4 Å whose 1s level the defect moves most, up or down. In, Ga and Zn count as bonded to O within 2.65, 2.35 and 2.5 Å, and to H within 2.45, 2.2 and 2.25, and H to O within 1.3.", "film's_making": "The film is modelled by 8 cubic, periodic and stoichiometric cells of 168 atoms, with no surface and no hydrogen of their own. A learned potential cooled each from a melt, at 30 K/ps from 1,900 to 700 K, at no pressure. Most compositions were cooled more slowly, but those like this one then tend to crystallise. r²SCAN relaxed the cells to zero pressure, though a cube keeps a shear stress of about 1 GPa, and aged them: it put a vacancy (neutral, and +2) or a proton at each O, or a hydride beside each metal atom, relaxed, undid that and relaxed again, and kept any form that was over 0.04 eV lower with no O–O or metal–metal bond. A wider search can still find lower ones. A sputtered or ALD film isn't made so, and its structure may differ.", "known_errors": "An initial-state shift can have the wrong sign beside a defect: in our first 450 or so defects, r²SCAN's hole added 0.4 to 1.0 eV at a hydroxyl, and took 0.3 to 1.0 eV from a metal with trapped electrons, 0.2 ± 0.1 from a hydride's metal and 0.1 ± 0.2 from an O beside a vacancy. Beside a charged defect that was alone, with no free carriers, the shifts would be roughly 0.2 eV higher for each positive charge and lower for each negative one, which can be 100% of them, and that isn't added. The few drawn atoms leave the zero of the shifts with a hole unsure by about 0.04 eV, or 8% of a shift of 0.5 eV. In five defects' cells, a cutoff of 600 eV or four k-points moved r²SCAN's shifts by at most 0.01 eV, or 2% of their mean size. Between gases, such shifts were within about 5% of those of PySCF with all electrons, though each metal had only two or three gases. No larger cell was tried, and no second code has repeated a film.", "lab_check": "Against hydroxyls' measured O 1s shifts in eight crystalline hydroxides and oxyhydroxides, r²SCAN's were 14% (0.16 eV) off on average, mostly too small, which passes our bar of 25%. LAK's and HSE06's were 12% off. In amorphous InGaZnO₄, ZnGa₂O₄ and ZnAl₂O₄, seven separations of O 1s from a metal's line, less the same in that metal's own oxide, were 92% (0.23 eV) off in r²SCAN, which misses that bar, though the sources themselves scatter by 0.1 to 0.3 eV. The shifts of metal–metal bonds in GaSe and InSe had the right sign and were 33% too small, but are too few for a test. No shift at a vacancy or a hydride was checked.", "series": "XPS shifts: added H atoms in amorphous In–Zn oxide (In:Zn = 2:1)", "cell": {"name": "cell 7, site 78", "atoms_with_no_defect": "In48 Zn24 O96", "side_Å": 13.01, "film's_density_g/cm³": 6.48}, "charge": "+1", "hydrogen_is": "a hydroxyl", "atoms_within_4_Å_of_the_defect_or_described_below,_by_their_numbers_in_this_cell,_xyz_in_Å": "H 168: 0.00 0.00 0.00; O 99: -0.56 0.44 -0.67; O 95: 1.25 -0.77 1.31; Zn 65: 0.96 -2.22 -0.05; In 31: -1.13 2.07 0.76; In 37: -1.38 -1.42 -1.74; In 7: 0.87 0.49 -2.46; O 110: 0.75 -1.74 -1.90; O 158: -1.70 0.58 2.07; Zn 60: 2.57 0.77 0.89; O 136: 1.20 2.16 1.39; O 159: -1.07 -2.67 0.08; O 78: 2.38 1.24 -1.15; Zn 57: 0.04 -0.02 2.93; O 84: -0.71 -0.41 -3.61; O 77: -0.55 3.75 -0.35; O 105: -0.53 -1.80 3.50; In 21: -1.77 -2.87 2.14; In 39: 1.79 -2.33 2.71", "atoms": [{"line": "O 1s of atom 99", "is": "a hydroxyl's O", "neighbours_(and_how_many_O_each_metal_has)": "In at 2.25 Å (6 O), In at 2.29 Å (6 O), In at 2.30 Å (6 O); H at 0.983 Å", "from_the_defect_Å": 0.98, "in_the_perfect_film": "In at 2.09 Å (6 O), In at 2.12 Å (6 O), In at 2.12 Å (6 O)", "moved_from_there_Å": 0.2, "initial-state_shift_in_r²SCAN_eV": 1.07, "of_which_the_change_from_the_perfect_film_eV": 1.8, "shift_with_the_hole_eV": {"r²SCAN": 1.76, "LAK": 1.93, "HSE06": 1.76}}, {"line": "In 3d of atom 7", "is": "the most changed metal within 4 Å", "neighbours": "O at 2.14, 2.14, 2.15, 2.20, 2.29 and 2.31 Å; nearest metal Zn at 2.98 Å", "from_the_defect_Å": 2.65, "in_the_perfect_film": "O at 2.12, 2.15, 2.17, 2.18, 2.24 and 2.34 Å; nearest metal In at 2.96 Å", "moved_from_there_Å": 0.1, "initial-state_shift_in_r²SCAN_eV": 0.1, "of_which_the_change_from_the_perfect_film_eV": 0.37, "shift_with_the_hole_eV": {"r²SCAN": 0.1, "LAK": 0.11, "HSE06": 0.11}}], "other_atoms_within_4_Å": {"columns": "the atom (and its neighbours), its distance from the defect in Å, its initial-state shift in r²SCAN, and the change in that from the perfect film, in eV", "rows": ["O 95 (InZn3) 1.97 0.13 0.12", "Zn 65 (4 O) 2.41 -0.09 0.13", "In 31 (6 O) 2.48 -0.14 0.28", "In 37 (6 O) 2.64 0.02 0.33", "O 110 (In2Zn2) 2.68 -0.48 0.21", "O 158 (In3Zn) 2.74 -0.20 0.12", "Zn 60 (5 O) 2.83 0.04 0.10", "O 136 (In2Zn2) 2.84 0.17 0.10", "O 159 (In3Zn) 2.88 0.11 0.12", "O 78 (In3Zn) 2.92 0.10 0.10", "Zn 57 (5 O) 2.93 -0.10 0.07", "O 84 (In3Zn) 3.70 -0.21 0.32", "O 77 (In2Zn2) 3.81 0.32 0.10", "O 105 (In2Zn2) 3.97 -0.18 0.06", "In 21 (5 O) 3.99 -0.22 0.04", "In 39 (6 O) 4.00 0.05 0.11"]}, "initial-state_shifts_in_r²SCAN_of_the_cell's_95_O_other_than_a_hydroxyl's": {"mean_change_from_the_perfect_film_of_the_9_within_4_Å_eV": 0.14, "greatest_eV": {"here": 0.9, "at_the_same_sites_in_the_perfect_film": 0.89}, "number_over_+0.8_eV": {"here": 1, "at_the_same_sites_in_the_perfect_film": 1}}, "rough_addition_to_the_shifts_beside_the_defect_if_it_were_alone,_with_no_background_or_free_carriers,_as_a_point_charge_in_the_film's_calculated_static_permittivity_eV": 0.18, "mean_seconds_for_one_hole_on_16_vCPUs,_with_the_last_two_starting_from_r²SCAN's_orbitals": {"the start in PBEsol": 210, "r²SCAN": 430, "LAK": 461, "HSE06": 2036}, "run_times": ["r²SCAN ground state, with core levels and field gradients, in VASP, 2 runs (168 to 169 atoms): 639 to 693 s each on 16 vCPUs (AMD EPYC, Intel Xeon).", "single points with a core hole in r²SCAN, then LAK, then HSE06, in VASP, 2 runs (169 atoms): 2,807 to 3,470 s each on 16 vCPUs (AMD EPYC, Intel Xeon).", "LAK ground state, with core levels and field gradients, in VASP (169 atoms): 1,152 s on 16 vCPUs (AMD EPYC).", "HSE06 ground state, with core levels and field gradients, in VASP (169 atoms): 3,048 s on 16 vCPUs (AMD EPYC)."]}